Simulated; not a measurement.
{"formula": "Bi5CuS8", "space_group": "C2", "property": "Raman spectrum", "method": {"name": "harmonic modes at Γ, from force constants, Born charges and Raman tensors by perturbation theory in r²SCAN, with Placzek's formula for a powder's areas at 532 nm and 300 K, off resonance", "program": "The DFT code, with our own scripts for the modes, their symmetries and their areas", "known_error": "In our tests on 40 insulators, half of 110 measured Raman lines were met within 1.4%, and nine in ten within 7%."}, "notes": ["Strongest means of largest area. Widths aren't calculated, and a narrow line may stand taller.", "Only a few kinds of bond are examined in naming a mode's motion, so it may also stretch others.", "Polar modes are given at their transverse frequencies, with only the Raman area that is scattered within about 15 cm⁻¹ of those. Their longitudinal and oblique waves scatter at other frequencies, and are left out of the lines, the total and the shares.", "Copper's filled 3d levels lie too high in r²SCAN, which often makes the gap far too narrow, so the electrons' response may be several times too large.", "The vibrations are calculated without spin–orbit coupling, which can shift them with such heavy atoms.", "Stability away from Γ wasn't calculated.", "The remaining notes are on the crystal's structure and ground state.", "r²SCAN puts Cu's and Ag's filled d levels too high, so such a compound's gap is typically 0.6 to 1.1 eV too narrow, and can close.", "With spin–orbit coupling a gap in r²SCAN is usually too narrow, so it needn't be nearer the real one than the gap without."], "caution": "Some of these results are doubtful; see the notes after them.", "values": {"lines_allowed_by_symmetry": 39, "strongest_line_cm-1": null, "strongest_line_percent_of_area": null, "strongest_line_efficiency_1e-9_per_cm_per_sr": null, "total_efficiency_1e-9_per_cm_per_sr": null, "lines": [{"frequency_cm-1": 22, "symmetry": "A", "area_percent_of_strongest": null, "kinetic_energy_and_motion": "Bi 82%"}, {"frequency_cm-1": 35, "symmetry": "B", "area_percent_of_strongest": null, "kinetic_energy_and_motion": "Bi 76%, S 17%"}, {"frequency_cm-1": 41, "symmetry": "B", "area_percent_of_strongest": null, "kinetic_energy_and_motion": "Bi 96%"}, {"frequency_cm-1": 43, "symmetry": "B", "area_percent_of_strongest": null, "kinetic_energy_and_motion": "Bi 96%"}, {"frequency_cm-1": 48, "symmetry": "B", "area_percent_of_strongest": null, "kinetic_energy_and_motion": "Bi 83%, S 17%"}, {"frequency_cm-1": 50, "symmetry": "A", "area_percent_of_strongest": null, "kinetic_energy_and_motion": "Bi 92%"}, {"frequency_cm-1": 57, "symmetry": "A", "area_percent_of_strongest": null, "kinetic_energy_and_motion": "Bi 85%"}, {"frequency_cm-1": 60, "symmetry": "B", "area_percent_of_strongest": null, "kinetic_energy_and_motion": "Bi 80%"}, {"frequency_cm-1": 64, "symmetry": "A", "area_percent_of_strongest": null, "kinetic_energy_and_motion": "Cu 62%, Bi 33%"}, {"frequency_cm-1": 66, "symmetry": "A", "area_percent_of_strongest": null, "kinetic_energy_and_motion": "S 62%, Bi 35%"}, {"frequency_cm-1": 70, "symmetry": "A", "area_percent_of_strongest": null, "kinetic_energy_and_motion": "Bi 80%, S 18%"}, {"frequency_cm-1": 80, "symmetry": "A", "area_percent_of_strongest": null, "kinetic_energy_and_motion": "Bi 80%"}, {"frequency_cm-1": 90, "symmetry": "B", "area_percent_of_strongest": null, "kinetic_energy_and_motion": "Cu 57%, Bi 28%, S 15%"}, {"frequency_cm-1": 94, "symmetry": "A", "area_percent_of_strongest": null, "kinetic_energy_and_motion": "Bi 76%, S 20%"}, {"frequency_cm-1": 97, "symmetry": "B", "area_percent_of_strongest": null, "kinetic_energy_and_motion": "S 70%, Cu 17%"}, {"frequency_cm-1": 110, "symmetry": "B", "area_percent_of_strongest": null, "kinetic_energy_and_motion": "Bi 84%"}, {"frequency_cm-1": 119, "symmetry": "A", "area_percent_of_strongest": null, "kinetic_energy_and_motion": "S 91%"}, {"frequency_cm-1": 134, "symmetry": "A", "area_percent_of_strongest": null, "kinetic_energy_and_motion": "S 75%, Bi 17%"}, {"frequency_cm-1": 136, "symmetry": "B", "area_percent_of_strongest": null, "kinetic_energy_and_motion": "Cu 58%, S 25%, Bi 17%"}, {"frequency_cm-1": 141, "symmetry": "B", "area_percent_of_strongest": null, "kinetic_energy_and_motion": "S 82%"}, {"frequency_cm-1": 163, "symmetry": "B", "area_percent_of_strongest": null, "kinetic_energy_and_motion": "S 89%"}, {"frequency_cm-1": 169, "symmetry": "B", "area_percent_of_strongest": null, "kinetic_energy_and_motion": "S 94%"}, {"frequency_cm-1": 184, "symmetry": "B", "area_percent_of_strongest": null, "kinetic_energy_and_motion": "S 83%"}, {"frequency_cm-1": 186, "symmetry": "A", "area_percent_of_strongest": null, "kinetic_energy_and_motion": "S 93%"}, {"frequency_cm-1": 205, "symmetry": "A", "area_percent_of_strongest": null, "kinetic_energy_and_motion": "S 97%"}, {"frequency_cm-1": 214, "symmetry": "A", "area_percent_of_strongest": null, "kinetic_energy_and_motion": "S 96%"}, {"frequency_cm-1": 219, "symmetry": "B", "area_percent_of_strongest": null, "kinetic_energy_and_motion": "S 93%"}, {"frequency_cm-1": 220, "symmetry": "B", "area_percent_of_strongest": null, "kinetic_energy_and_motion": "S 87%"}, {"frequency_cm-1": 224, "symmetry": "A", "area_percent_of_strongest": null, "kinetic_energy_and_motion": "S 96%"}, {"frequency_cm-1": 233, "symmetry": "B", "area_percent_of_strongest": null, "kinetic_energy_and_motion": "S 98%"}, {"frequency_cm-1": 235, "symmetry": "A", "area_percent_of_strongest": null, "kinetic_energy_and_motion": "S 94%"}, {"frequency_cm-1": 239, "symmetry": "B", "area_percent_of_strongest": null, "kinetic_energy_and_motion": "S 91%; stretches Cu–S"}, {"frequency_cm-1": 248, "symmetry": "B", "area_percent_of_strongest": null, "kinetic_energy_and_motion": "S 92%"}, {"frequency_cm-1": 262, "symmetry": "A", "area_percent_of_strongest": null, "kinetic_energy_and_motion": "S 98%"}, {"frequency_cm-1": 268, "symmetry": "A", "area_percent_of_strongest": null, "kinetic_energy_and_motion": "S 98%"}, {"frequency_cm-1": 274, "symmetry": "B", "area_percent_of_strongest": null, "kinetic_energy_and_motion": "S 93%"}, {"frequency_cm-1": 290, "symmetry": "A", "area_percent_of_strongest": null, "kinetic_energy_and_motion": "S 96%"}, {"frequency_cm-1": 304, "symmetry": "A", "area_percent_of_strongest": null, "kinetic_energy_and_motion": "S 95%"}, {"frequency_cm-1": 315, "symmetry": "B", "area_percent_of_strongest": null, "kinetic_energy_and_motion": "S 92%"}], "optical_modes_by_where_symmetry_allows_them": {"Raman and infrared": "19A + 20B"}, "mean_electronic_permittivity": 13.28}, "structure": {"cell": {"a": 13.155, "b": 4.054, "c": 14.283, "beta": 114.47}, "sites": [["Bi", "2a", 0, 0, 0], ["Bi", "4c", 0.1561, 0.5033, 0.8447], ["Bi", "4c", 0.2154, 0.5461, 0.3655], ["Cu", "2b", 0, 0.7221, 0.5], ["S", "4c", 0.0061, 0.9959, 0.8052], ["S", "4c", 0.1259, 1.0018, 0.4523], ["S", "4c", 0.1424, 0.5185, 0.6531], ["S", "4c", 0.1631, 0.4933, 0.0681]], "relaxed_in": "r²SCAN", "starting_structure": "a calculated one from the Materials Project"}, "ground_state": {"method": "r²SCAN", "program": "dft", "energy_above_hull_meV_per_atom": 11, "magnetic_order": "none"}, "notes_on_the_results": {"notes": ["In r²SCAN the crystal has almost no gap, so any laser would be in resonance.", "In r²SCAN the least direct gap is only 0.32 eV, under our limit of 0.7 eV, below which a response of third order depends strongly on the gap, and may not be converged. So the lines' areas are unsettled, and nothing that rests on them counts as a value.", "Its lines under 50 cm⁻¹ aren't counted among the strongest, in the shares or in the efficiencies. They lie close to the laser's own line, and their areas go nearly as the inverse square of an unsure frequency. As calculated, and in percent of the strongest line above 50 cm⁻¹, those areas are 53 at 22, 5 at 35, 49 at 41, 39 at 43, 11 at 48 and 29 at 50 cm⁻¹.", "By the unsettled areas, the line of largest area above 50 cm⁻¹, at 304 cm⁻¹ and of symmetry A, has an efficiency of 14723 × 10⁻⁹ per cm and steradian, and 17% of the area of all the transverse lines above 50 cm⁻¹. Together, they have 87526 × 10⁻⁹ per cm and steradian.", "The line at 169 cm⁻¹ is 76% as strong as the strongest, so the calculation's error could make them change places.", "In the vibration at 304 cm⁻¹, with the largest move of an atom taken as 0.1 Å, the first-order changes of length include +0.02 to +0.04 Å for Cu–S (2.33 to 2.36 Å long, and changing most at 2.33) and −0.10 to 0.00 Å for Bi–S (2.58 to 3.01 Å long, and changing most at 2.58).", "For the three strongest lines above 50 cm⁻¹ by the unsettled areas, the sites with at least 15% of the kinetic energy are: S2 (90%) in the A line at 304 cm⁻¹; S1 (63%) and S4 (19%) in the B line at 169 cm⁻¹; S1 (77%) and S3 (15%) in the A line at 235 cm⁻¹. An element's sites are numbered in the structure's order.", "With a least direct gap of only 0.32 eV in r²SCAN, the Raman strengths are rough, and in our test a gap of 1.2 eV gave ZnO the wrong strongest line. They grow fast as a gap narrows, so any error in the gap shows in them, and a laser of 2.33 eV that is near the real gap, or above it, gives other strengths, by resonance.", "Spin–orbit coupling, which this spectrum leaves out, closes the crystal's calculated gap, and if it closes the real one these values don't hold.", "The remaining notes are on the crystal's structure and ground state.", "Spin–orbit coupling takes the ground state's density of states at the Fermi level from 0.00 to 0.02 per eV per atom."]}, "run_times": {"this_property": ["r²SCAN DFPT Γ-point phonons, permittivity and Born charges with their ground state (14 atoms, 135 k-points, 270-point k-mesh for the density and further k-points of its own for the field's response): 5.9 min on 16 vCPUs (Intel Xeon).", "r²SCAN DFPT Γ-point phonons with their ground state (14 atoms, 480 k-points): 13 min on 16 vCPUs (Intel Xeon).", "r²SCAN DFPT Raman tensors and χ⁽²⁾ with their ground state (14 atoms, 72 k-points, 363-point k-mesh for the density and further k-points of its own for the field's response): 49 min on 16 vCPUs (Intel Xeon).", "Together these used 18 vCPU-hours."]}}